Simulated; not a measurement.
{"formula": "AuGe13Si17P", "space_group": "Pm", "property": "electric field gradients and quadrupole couplings", "method": {"name": "r²SCAN", "program": "dft", "known_error": "These runs use's own PAW data, which differ from the ground state's."}, "notes": ["The gradients are for atoms at rest. Vzz is the tensor's principal value of largest size. A coupling is the size of eQVzz/h, for the isotope's tabulated quadrupole moment Q (Stone, IAEA, INDC(NDS)-0833, 2021). A site's number counts its element's sites in the structure's order.", "Spin–orbit coupling is left out, which can move the gradients at and beside Au. In our tests it moved some heavy elements' by next to nothing, and Bi's in Bi₂Se₃ by over half."], "caution": "Some of these results are doubtful; see the notes after them.", "values": {"sites": {"Au": {"Vzz_1e21_V_per_m2": -25.9, "asymmetry": 0.21, "Vzz_axis": "towards a neighbouring P", "isotope": "197Au", "quadrupole_coupling_size_MHz": 342, "highest_NQR_line_MHz": 172}, "Ge1": {"Vzz_1e21_V_per_m2": -2.6, "asymmetry": 0.97, "isotope": "73Ge", "quadrupole_coupling_size_MHz": 12.3, "highest_NQR_line_MHz": 1.88}, "Ge2": {"Vzz_1e21_V_per_m2": -1.45, "asymmetry": 0.73, "isotope": "73Ge", "quadrupole_coupling_size_MHz": 6.87, "highest_NQR_line_MHz": 1.09}, "Ge3": {"Vzz_1e21_V_per_m2": -1.62, "asymmetry": 0.57, "isotope": "73Ge", "quadrupole_coupling_size_MHz": 7.65, "highest_NQR_line_MHz": 1.24}, "Ge4": {"Vzz_1e21_V_per_m2": 2.76, "asymmetry": 0.56, "isotope": "73Ge", "quadrupole_coupling_size_MHz": 13.1, "highest_NQR_line_MHz": 2.13}, "Ge5": {"Vzz_1e21_V_per_m2": -1.87, "asymmetry": 0.36, "isotope": "73Ge", "quadrupole_coupling_size_MHz": 8.85, "highest_NQR_line_MHz": 1.46}, "Ge6": {"Vzz_1e21_V_per_m2": 2.72, "asymmetry": 0.13, "isotope": "73Ge", "quadrupole_coupling_size_MHz": 12.9, "highest_NQR_line_MHz": 2.14}, "Ge7": {"Vzz_1e21_V_per_m2": 2.64, "asymmetry": 0.01, "isotope": "73Ge", "quadrupole_coupling_size_MHz": 12.5, "highest_NQR_line_MHz": 2.09}, "Ge8": {"Vzz_1e21_V_per_m2": 3.63, "asymmetry": 0.11, "isotope": "73Ge", "quadrupole_coupling_size_MHz": 17.2, "highest_NQR_line_MHz": 2.87}, "Ge9": {"Vzz_1e21_V_per_m2": 2.37, "asymmetry": 0.43, "isotope": "73Ge", "quadrupole_coupling_size_MHz": 11.2, "highest_NQR_line_MHz": 1.84}, "Ge10": {"Vzz_1e21_V_per_m2": -10.4, "asymmetry": 0.56, "isotope": "73Ge", "quadrupole_coupling_size_MHz": 49.3, "highest_NQR_line_MHz": 8.01}, "Ge11": {"Vzz_1e21_V_per_m2": -1.26, "asymmetry": 0.22, "isotope": "73Ge", "quadrupole_coupling_size_MHz": 5.96, "highest_NQR_line_MHz": 0.989}, "Ge12": {"Vzz_1e21_V_per_m2": -1.4, "asymmetry": 0.63, "isotope": "73Ge", "quadrupole_coupling_size_MHz": 6.64, "highest_NQR_line_MHz": 1.07}, "Ge13": {"Vzz_1e21_V_per_m2": 1.93, "asymmetry": 0.7, "isotope": "73Ge", "quadrupole_coupling_size_MHz": 9.14, "highest_NQR_line_MHz": 1.46}, "Si1": {"Vzz_1e21_V_per_m2": 1.49, "asymmetry": 0.66}, "Si2": {"Vzz_1e21_V_per_m2": 0.98, "asymmetry": 0.37}, "Si3": {"Vzz_1e21_V_per_m2": 0.88, "asymmetry": 0.56}, "Si4": {"Vzz_1e21_V_per_m2": 1.56, "asymmetry": 0.66}, "Si5": {"Vzz_1e21_V_per_m2": 1.94, "asymmetry": 0.81}, "Si6": {"Vzz_1e21_V_per_m2": -0.71, "asymmetry": 0.12}, "Si7": {"Vzz_1e21_V_per_m2": 0.64, "asymmetry": 0.3}, "Si8": {"Vzz_1e21_V_per_m2": 0.74, "asymmetry": 0.04}, "Si9": {"Vzz_1e21_V_per_m2": -0.99, "asymmetry": 0.47}, "Si10": {"Vzz_1e21_V_per_m2": -0.87, "asymmetry": 0.36}, "Si11": {"Vzz_1e21_V_per_m2": -0.71, "asymmetry": 0.89}, "Si12": {"Vzz_1e21_V_per_m2": -2.5, "asymmetry": 0.24}, "Si13": {"Vzz_1e21_V_per_m2": -0.83, "asymmetry": 0.61}, "Si14": {"Vzz_1e21_V_per_m2": 1.43, "asymmetry": 0.06}, "Si15": {"Vzz_1e21_V_per_m2": -0.09, "asymmetry": 0.6}, "Si16": {"Vzz_1e21_V_per_m2": 0.85, "asymmetry": 0.17}, "Si17": {"Vzz_1e21_V_per_m2": -0.82, "asymmetry": 0.83}, "P": {"Vzz_1e21_V_per_m2": -5.38, "asymmetry": 0.4}}}, "structure": {"cell": {"a": 5.531, "b": 3.896, "c": 31.379, "beta": 90.97}, "sites": [["Au", "1a", -0.0058, 0, -0.0015], ["Ge", "1a", 0.0336, 0, 0.7513], ["Ge", "1a", -0.0038, 0, 0.2532], ["Ge", "1a", 0.021, 0, 0.5038], ["Ge", "1a", 0.2395, 0, 0.1887], ["Ge", "1a", 0.2884, 0, 0.8157], ["Ge", "1a", 0.2629, 0, 0.4391], ["Ge", "1a", 0.2866, 0, 0.6881], ["Ge", "1b", 0.4698, 0.5, 0.0654], ["Ge", "1b", 0.4917, 0.5, 0.317], ["Ge", "1b", 0.5374, 0.5, 0.9394], ["Ge", "1b", 0.5509, 0.5, 0.8149], ["Ge", "1b", 0.7583, 0.5, 0.5036], ["Ge", "1b", 0.7349, 0.5, 0.2524], ["Si", "1a", -0.0233, 0, 0.1267], ["Si", "1a", -0.0018, 0, 0.3776], ["Si", "1a", 0.0236, 0, 0.6264], ["Si", "1a", 0.0449, 0, 0.8782], ["Si", "1a", 0.2188, 0, 0.066], ["Si", "1a", 0.2409, 0, 0.3169], ["Si", "1a", 0.2742, 0, 0.5665], ["Si", "1b", 0.5176, 0.5, 0.5668], ["Si", "1b", 0.4903, 0.5, 0.1886], ["Si", "1b", 0.5142, 0.5, 0.4397], ["Si", "1b", 0.5388, 0.5, 0.6888], ["Si", "1b", 0.7479, 0.5, 0.0076], ["Si", "1b", 0.7834, 0.5, 0.751], ["Si", "1b", 0.7339, 0.5, 0.128], ["Si", "1b", 0.7796, 0.5, 0.6272], ["Si", "1b", 0.7564, 0.5, 0.3787], ["Si", "1b", 0.8017, 0.5, 0.8785], ["P", "1a", 0.2747, 0, 0.9385]], "relaxed_in": "r²SCAN", "starting_structure": "a calculated one from the Open Quantum Materials Database"}, "ground_state": {"method": "r²SCAN", "program": "dft", "energy_above_hull_meV_per_atom": 44, "magnetic_order": "none"}, "notes_on_the_results": {"notes": ["By Löwdin's projections in the DFT code, Au's d orbitals hold 9.53 electrons, and dxy + dx²−y² − (dxz + dyz)/2 − dz² is −0.04, with z along the axis of Vzz. These counts move charge from anions to cations, so they compare only between sites with like neighbours, and to about 0.03 electron. A positive imbalance makes Vzz more positive, but uneven p orbitals, which aren't counted, often outweigh it.", "The gradient at Au is less sure than the known error says. Those of linear gold(I) were 11 to 38% too small, and those of square-planar gold(III) up to 1.9 mm/s off, most of all where the measured one is near zero.", "At Ge1, Ge2, Ge3, Ge4, Ge5, Ge6, Ge7, Ge8, Ge9, Ge10, Ge11, Ge12, Ge13, Si1, Si2, Si3, Si4, Si5, Si6, Si7, Si8, Si9, Si10, Si11, Si12, Si13, Si14, Si15, Si16, Si17 and P, a coarser mesh of k-points may change the gradient by up to a quarter, or by 0.04 × 10²¹ V/m² where it is small.", "Where the asymmetry is near 1, Vzz's sign and axis say little."]}, "run_times": {"this_property": ["r²SCAN single point with electric field gradients (32 atoms, 160 k-points): 2.5 min on 16 vCPUs (Intel Xeon).", "r²SCAN single point with electric field gradients on a coarser k-mesh as a check (32 atoms, 80 k-points): 2.3 min on 4 vCPUs (Intel Xeon).", "r²SCAN single point (32 atoms, 140 k-points): 90 s on 16 vCPUs (AMD EPYC).", "Together these used 73 vCPU-minutes."]}}